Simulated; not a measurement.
{"formula": "C19H20Ru", "space_group": "P-1", "property": "orbital make-up of the electronic states", "method": {"name": "r²SCAN+rVV10, with Löwdin's projections of the states", "program": "our DFT code", "known_error": "In our tests on 61 crystals, our DFT code and VASP agreed within 0.05 eV on a centre and 1 point on a share nine times in ten, but another choice of orbitals often changes a share by 10 to 60% of itself, and typically moves a centre by 0.1 eV, or by 0.3 for an early metal's d and 0.7 for a metal's p."}, "notes": ["Our DFT code projects the states on free atoms' orbitals, made orthogonal by Löwdin's method, and our own script averages over energy, so counts and shares are approximate.", "A shell's centre is the mean energy of the middle 80% of its filled states, over all its element's atoms, and its marks are the means around their 10% and 90% points. Its count includes its share of the bonds, so a formally empty shell has one too.", "Energies are from the valence-band top, and states are counted down to −12 eV, or −17 for C 2p. A shell may have gaps between its marks, so its centre is a mean and needn't be a level. Weight in a distant band can pull a mark far out, and the centre too.", "The shares of the highest filled and the lowest empty state are means over any states that are degenerate with them. Those within 0.3 eV can differ, since a flatter band nearby can outweigh that state.", "The rest of the states lies in shells that aren't named, such as most elements' outer s, or in no orbital, as between the atoms. Most metals' empty p shells aren't projected on, so their neighbours' counts and shares take in part of that weight.", "The remaining notes are on the crystal's structure and ground state.", "In a crystal of molecules, the gap in r²SCAN+rVV10 was typically 35 to 45% narrower than by G₀W₀ in our tests."], "values": {"filled_shells": {"Ru 4d": {"electrons_per_atom": 6.9, "centre_eV": -1.04, "lower_mark_eV": -5.0, "upper_mark_eV": 0.0}, "C 2p": {"electrons_per_atom": 3.1, "centre_eV": -5.82, "lower_mark_eV": -11.5, "upper_mark_eV": -2.0}, "H 1s": {"electrons_per_atom": 0.7, "centre_eV": -6.17, "lower_mark_eV": -10.0, "upper_mark_eV": -2.9}}, "shares_within_0.3_eV_of_the_valence_band_top_percent": {"Ru 4d": 65, "C 2p": 25, "H 1s": 5, "the rest": 4}, "shares_within_0.3_eV_of_the_conduction_band_bottom_percent": {"C 2p": 82, "Ru 4d": 10, "H 1s": 1, "the rest": 6}, "shares_of_the_highest_filled_state_percent": {"Ru 4d": 81, "C 2p": 10, "H 1s": 4, "the rest": 5}, "shares_of_the_lowest_empty_state_percent": {"C 2p": 80, "Ru 4d": 12, "H 1s": 1, "the rest": 7}}, "structure": {"cell": {"a": 7.247, "b": 9.974, "c": 10.543, "alpha": 109.13, "beta": 93.66, "gamma": 107.75}, "sites": [["Ru", "2i", 0.2387, 0.0573, 0.2934], ["C", "2i", 0.0279, 0.1769, 0.376], ["C", "2i", 0.0343, 0.8885, 0.1166], ["C", "2i", 0.0431, 0.2577, 0.8589], ["C", "2i", 0.1231, 0.2357, 0.2826], ["C", "2i", 0.1381, 0.7141, 0.1925], ["C", "2i", 0.1409, 0.174, 0.4882], ["C", "2i", 0.2242, 0.9349, 0.0815], ["C", "2i", 0.2522, 0.6875, 0.0749], ["C", "2i", 0.2611, 0.8558, 0.3149], ["C", "2i", 0.2539, 0.565, 0.6424], ["C", "2i", 0.3324, 0.312, 0.3096], ["C", "2i", 0.3478, 0.2269, 0.5044], ["C", "2i", 0.3581, 0.8401, 0.0636], ["C", "2i", 0.3442, 0.6349, 0.559], ["C", "2i", 0.3673, 0.5532, 0.7492], ["C", "2i", 0.4307, 0.3852, 0.226], ["C", "2i", 0.4476, 0.3043, 0.4214], ["C", "2i", 0.4498, 0.9529, 0.3102], ["C", "2i", 0.4656, 0.0756, 0.8193], ["H", "2i", 0.0361, 0.2312, 0.1925], ["H", "2i", 0.0754, 0.0697, 0.9157], ["H", "2i", 0.0692, 0.1256, 0.5582], ["H", "2i", 0.0953, 0.6153, 0.2231], ["H", "2i", 0.1314, 0.8713, 0.6424], ["H", "2i", 0.1313, 0.353, 0.9521], ["H", "2i", 0.1393, 0.2469, 0.7831], ["H", "2i", 0.0943, 0.518, 0.6257], ["H", "2i", 0.1486, 0.6095, -0.0194], ["H", "2i", 0.2519, 1.0132, 0.0276], ["H", "2i", 0.233, 0.8516, 0.414], ["H", "2i", 0.2584, 0.6436, 0.4757], ["H", "2i", 0.2942, 0.4966, 0.8134], ["H", "2i", 0.3434, 0.3911, 0.1418], ["H", "2i", 0.3607, 0.6359, 0.0918], ["H", "2i", 0.4063, 0.8234, 0.9649], ["H", "2i", 0.3666, 0.141, 0.8232], ["H", "2i", 0.3785, 0.9675, 0.8257], ["H", "2i", 0.436, 0.2175, 0.5859], ["H", "2i", 0.4448, 0.9844, 0.5944]], "relaxed_in": "r²SCAN+rVV10", "starting_structure": "a measured one from the Crystallography Open Database"}, "ground_state": {"method": "r²SCAN+rVV10", "program": "our DFT code", "energy_above_hull_meV_per_atom": 161, "magnetic_order": "none"}, "notes_on_the_results": {"notes": ["The remaining notes are on the crystal's structure and ground state.", "Its volume ends 5% smaller than in the measured structure from which it began. The calculation leaves out thermal and zero-point expansion."]}, "run_times": {"this_property": ["Our DFT code, r²SCAN+rVV10 single point with density of states (80 atoms, 36 k-points, 336-point k-mesh for the density of states): 5.5 min on 16 vCPUs (Intel Xeon)."]}}